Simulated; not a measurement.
{"film": "amorphous InGaZnO₄ of low density (5.24 g/cm³)", "defect": "one H in an oxygen vacancy", "method": "Plane-wave PAW DFT in VASP 6.6.1, with the potentials In_d, Ga_d_GW, Zn, O and H, at 450 eV, in a periodic amorphous cell of about 72 metal atoms, made self-consistent at the one k-point (¼, ¼, ¼). Each run begins with a rough one in PBEsol, which in a charged cell gives a BRMIX warning, as it starts from neutral atoms. Every run is a single point at a structure that r²SCAN relaxed in our DFT code, in a cell that a learned potential had quenched. A defect's structure is a minimum from a search about one site. It needn't be the lowest there, nor its charge the stable one. The cell has one defect for about 100 O, and a uniform background cancels any charge. Its O are matched to the perfect film's by the least movement, which also names any vacant site, and a distance from the defect is from the nearest of that site and its H. r²SCAN and LAK are meta-GGAs, and HSE06 is a screened hybrid. A shift is a core electron's binding energy, as XPS sees it, less its element's mean in the perfect cell. An initial-state shift has no hole, and is that of the depth of r²SCAN's 1s level, for the metals too. A shift with the hole comes from the cost in total energy of taking an electron from one atom's O 1s, In 3d, Ga 2p or Zn 2p shell and out of the cell, while the valence electrons relax, without spin, and the atoms and the other core electrons are held. That cost less the 1s level's depth is set against its mean over eight O, or two atoms of that metal, drawn at random from the perfect cell, and the difference is added to the initial-state shift. A defect's cell is aligned with the perfect one on the levels of the half of the atoms that lie furthest from the defect. The atoms described are any hydroxyl's O, the nearest metal to any H on metal and, where electrons are trapped, the nearby metal or pair of metals whose spheres gain most s electrons in r²SCAN. Beside an H, those must also match the metals that hold the electrons in our DFT code. If that leaves no O or no metal, the most changed one is added, which is that within 4 Å whose 1s level the defect moves most, up or down. In, Ga and Zn count as bonded to O within 2.65, 2.35 and 2.5 Å, and to H within 2.45, 2.2 and 2.25, and H to O within 1.3.", "film's_making": "The film is modelled by 8 cubic, periodic and stoichiometric cells of 168 atoms, with no surface and no hydrogen of their own. A learned potential cooled each from a melt, at 10 K/ps from 1,900 to 700 K, in a swollen box that it then released, which left it less dense, with wider voids. r²SCAN relaxed the cells to zero pressure, though a cube keeps a shear stress of about 1 GPa, and aged them: it put a vacancy (neutral, and +2) or a proton at each O, or a hydride beside each metal atom, relaxed, undid that and relaxed again, and kept any form that was over 0.04 eV lower with no O–O or metal–metal bond. A wider search can still find lower ones. A sputtered or ALD film isn't made so, and its structure may differ.", "known_errors": "An initial-state shift can have the wrong sign beside a defect: in our first 450 or so defects, r²SCAN's hole added 0.4 to 1.0 eV at a hydroxyl, and took 0.3 to 1.0 eV from a metal with trapped electrons, 0.2 ± 0.1 from a hydride's metal and 0.1 ± 0.2 from an O beside a vacancy. Beside a charged defect that was alone, with no free carriers, the shifts would be roughly 0.2 eV higher for each positive charge and lower for each negative one, which can be 100% of them, and that isn't added. The few drawn atoms leave the zero of the shifts with a hole unsure by about 0.04 eV, or 8% of a shift of 0.5 eV. In five defects' cells, a cutoff of 600 eV or four k-points moved r²SCAN's shifts by at most 0.01 eV, or 2% of their mean size. Between gases, such shifts were within about 5% of those of PySCF with all electrons, though each metal had only two or three gases. No larger cell was tried, and no second code has repeated a film.", "lab_check": "Against hydroxyls' measured O 1s shifts in eight crystalline hydroxides and oxyhydroxides, r²SCAN's were 14% (0.16 eV) off on average, mostly too small, which passes our bar of 25%. LAK's and HSE06's were 12% off. In amorphous InGaZnO₄, ZnGa₂O₄ and ZnAl₂O₄, seven separations of O 1s from a metal's line, less the same in that metal's own oxide, were 92% (0.23 eV) off in r²SCAN, which misses that bar, though the sources themselves scatter by 0.1 to 0.3 eV. The shifts of metal–metal bonds in GaSe and InSe had the right sign and were 33% too small, but are too few for a test. No shift at a vacancy or a hydride was checked.", "series": "XPS shifts: single H atoms in oxygen vacancies in amorphous InGaZnO₄ of low density (5.24 g/cm³)", "cell": {"name": "cell 1, site 110", "atoms_with_no_defect": "In24 Ga24 Zn24 O96", "side_Å": 13.43, "film's_density_g/cm³": 5.24}, "charge": "+1", "hydrogen_is": "H on metal", "metals_about_the_vacant_site_in_the_perfect_film": "InGaZn", "atoms_within_4_Å_of_the_defect_or_described_below,_by_their_numbers_in_this_cell,_xyz_in_Å": "the vacant site: 0.30 0.44 -0.03; H 167: 0.00 0.00 0.00; Ga 29: 1.28 -0.36 0.93; Zn 63: -0.88 -0.71 -1.31; O 126: 2.19 1.27 0.89; In 14: 0.52 2.73 0.97; O 120: -0.98 2.62 -0.46; O 143: -2.63 -0.31 -0.50; O 138: 0.62 -1.06 2.47; O 142: 0.37 -2.13 -1.86; Zn 71: -2.45 1.61 0.22; O 149: 2.39 -1.70 0.33; O 107: 0.32 1.77 2.78; O 72: -2.40 1.07 2.04; O 147: -1.25 -0.19 -3.11; In 16: -0.92 0.03 3.35; Ga 34: 1.98 -2.66 -1.19; In 17: -3.39 -1.00 1.31; In 2: 3.73 2.02 -0.36; O 100: 1.52 4.21 0.05", "atoms": [{"line": "O 1s of atom 126", "is": "the most changed O within 4 Å", "neighbours_(and_how_many_O_each_metal_has)": "Ga at 1.87 Å (3 O), In at 2.11 Å (4 O), In at 2.22 Å (4 O)", "from_the_defect_Å": 2.26, "in_the_perfect_film": "Ga at 1.89 Å (4 O), In at 2.22 Å (5 O), In at 2.40 Å (6 O)", "moved_from_there_Å": 0.87, "initial-state_shift_in_r²SCAN_eV": 0.38, "of_which_the_change_from_the_perfect_film_eV": 0.46, "shift_with_the_hole_eV": {"r²SCAN": 0.25, "LAK": 0.29, "HSE06": 0.29}}, {"line": "Ga 2p of atom 29", "is": "the nearest metal to an H on metal", "neighbours": "O at 1.81, 1.84 and 1.87 Å; H at 1.62 Å; nearest metal Zn at 3.13 Å", "from_the_defect_Å": 1.6, "in_the_perfect_film": "O at 1.81, 1.82, 1.86 and 1.89 Å; nearest metal In at 2.90 Å", "moved_from_there_Å": 0.25, "initial-state_shift_in_r²SCAN_eV": 0.52, "of_which_the_change_from_the_perfect_film_eV": 0.76, "shift_with_the_hole_eV": {"r²SCAN": 0.35, "LAK": 0.35, "HSE06": 0.35}}], "other_atoms_within_4_Å": {"columns": "the atom (and its neighbours), its distance from the defect in Å, its initial-state shift in r²SCAN, and the change in that from the perfect film, in eV", "rows": ["Zn 63 (3 O and 1 H, was 4 O) 1.73 0.64 0.87", "In 14 (4 O) 2.51 0.39 0.31", "O 120 (In2Zn) 2.56 0.23 0.21", "O 143 (InZn3) 2.69 0.40 0.13", "O 138 (InGaZn) 2.76 -0.05 0.12", "O 142 (InGaZn) 2.85 0.03 0.20", "Zn 71 (4 O) 2.94 0.38 -0.02", "O 149 (InGa2) 2.95 0.51 0.43", "O 107 (In2Ga) 3.11 0.01 0.14", "O 72 (In3Zn) 3.32 0.10 0.11", "O 147 (In2Zn2) 3.36 -0.30 0.02", "In 16 (6 O) 3.47 -0.18 0.04", "Ga 34 (4 O) 3.52 0.22 0.10", "In 17 (5 O) 3.77 0.31 0.04", "In 2 (4 O, was 5 O) 3.79 0.33 0.31", "O 100 (InZn3, was In2Zn2) 3.96 -0.31 -0.18"]}, "initial-state_shifts_in_r²SCAN_of_the_cell's_95_O": {"mean_change_from_the_perfect_film_of_the_10_within_4_Å_eV": 0.16, "greatest_eV": {"here": 0.8, "at_the_same_sites_in_the_perfect_film": 0.74}, "number_over_+0.8_eV": {"here": 1, "at_the_same_sites_in_the_perfect_film": 0}}, "rough_addition_to_the_shifts_beside_the_defect_if_it_were_alone,_with_no_background_or_free_carriers,_as_a_point_charge_in_the_film's_calculated_static_permittivity_eV": 0.25, "mean_seconds_for_one_hole_on_16_vCPUs,_with_the_last_two_starting_from_r²SCAN's_orbitals": {"the start in PBEsol": 193, "r²SCAN": 318, "LAK": 406, "HSE06": 2082}, "run_times": ["r²SCAN ground state, with core levels and field gradients, in VASP, 2 runs (168 atoms): 815 to 1,159 s each on 16 vCPUs (AMD EPYC, Intel Xeon).", "single points with a core hole in r²SCAN, then LAK, then HSE06, in VASP, 2 runs (168 atoms): 2,835 to 3,166 s each on 16 vCPUs (AMD EPYC, Intel Xeon).", "LAK ground state, with core levels and field gradients, in VASP (168 atoms): 911 s on 16 vCPUs (AMD EPYC).", "HSE06 ground state, with core levels and field gradients, in VASP (168 atoms): 4,076 s on 16 vCPUs (AMD EPYC)."]}